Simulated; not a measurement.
{"property": "migration barrier of a dopant or an impurity", "host": "SiC", "host_structure": "3C", "guest": "Zn", "defect": "interstitial Zn", "charge": 2, "unpaired_electrons": 0, "choice_of_charge": "A rough first look in r²SCAN tried the charges +2 and 0, and set aside 0, for which it had no lowest form that held its carriers. This one was taken as the only one left. It needn't be the stable one at a given Fermi level.", "definition": "The highest point of the lowest path that was found on which the guest can travel without end in at least one direction, counted from the defect's lowest form (a form is a relaxed local minimum), at a fixed charge and spin. As for diffusion in equilibrium, the path needn't pass through that form, though a guest that starts there has to get out of it first. The guest may take a host atom's site while that atom stays beside it (within 3.3 Å for the lowest form, unless the path has a lower one, and about 4.7 Å on the way, or 0.3 Å more in the larger cell). It leaves out the energy to form the defect, and any trapping at others.", "method": "Plane-wave PAW DFT in our DFT code, on the host's r²SCAN lattice, with the supercell fixed and all atoms free. Forms were relaxed from many starts and joined by climbing-image elastic bands, in r²SCAN at 420 eV, in 128 sites with one mean-value k-point. The search then went on from its low forms and hops in 250 sites with one mean-value k-point. In all it took 61 relaxations and 35 bands in r²SCAN. r²SCAN's barrier is from single points on the deciding structures, at 520 eV with 2×2×2 k-points. HSE06's adds to each of those the change from r²SCAN to HSE06 in the 128-site cell, where both relaxed the forms and the bands. HSE06 had no search of its own. The barrier has no spin polarisation. Single points at 420 eV, with the searches' k-points, then tested the lowest form and the highest saddle against r²SCAN's triplet and, if that lay under 2.5 eV above, against a start with opposite spins. Warnings about magnetism can come from those. A charged cell has a uniform background, and no correction, which would nearly cancel in a barrier. There is no zero-point, thermal, spin–orbit or added dispersion term.", "known_errors": "Against measured barriers of interstitials, r²SCAN missed 13 in covalent semiconductors, mostly silicon, by 0.11 eV on average (at worst 0.75 too low); 5 of H, Li and He in TiO₂, SnO₂ and In₂O₃ by 0.42 eV on average (at worst 1.15 too low); and 10 loosely measured ones, most in nitrides, by 0.43 eV on average (at worst 1.15 too low). HSE06 did about as well. None was of a halogen or in HfO₂, ZrO₂ or Al₂O₃, and a measured barrier can include trapping or be along a harder direction. The search can miss a lower form or path. A second one, with other random starts and twice the effort, moved 3 of 97 barriers by over 0.1 eV. VASP, on the same structures, came within 0.02 eV of 18 r²SCAN barriers of closed-shell defects in hosts with a gap, on average, and 0.11 at worst.", "migration_barrier_eV": {"r2SCAN": 1.85, "HSE06": 1.91}, "r2SCAN_barrier_is_for_travel": "in all three dimensions", "directions": {"about": "These are r²SCAN's as relaxed, and those by extent count from form A. Directions and planes are in the conventional cell, and stand for their equivalents, which together may span more dimensions than one path does. All but the lowest had a lighter search, and so are upper bounds.", "r2SCAN_barriers_by_extent_of_travel_eV": {"in all three dimensions": 1.85}}, "path": {"about": "Structures and energies here are r²SCAN's as relaxed, before the final single points, and energies count from form A. A letter stands for all of a form's copies by symmetry, and a hop may be taken either way. Up to five of the lowest forms are listed, with those on the path. Other atoms than those named may lie well off their sites.", "forms": {"A": {"r2SCAN_energy_eV": 0.0, "is": "Zn between the sites. Nearest to the guest are 4 C at 1.95 Å and 6 Si at 2.35 Å."}, "B": {"r2SCAN_energy_eV": 1.26, "is": "Zn 0.3 Å from a site of Si, with a displaced Si atom 2.3 Å from it. Nearest to the guest are 2 C at 1.91 to 1.92 Å, 2 C at 2.25 to 2.26 Å and 1 Si at 2.34 Å."}, "C": {"r2SCAN_energy_eV": 1.58, "is": "Zn between the sites. Nearest to the guest are 4 Si at 2.13 Å and 6 C at 2.19 to 2.20 Å."}}, "hops": [{"hop": 1, "between": ["A", "C"], "largest_moves": "Zn by 1.9 Å", "r2SCAN_energies_along_it_eV": [0.0, 1.05, 1.85, 1.7, 1.58], "is_the_highest": true}], "a_sequence_of_hops_that_repeats": [1, 1], "at_the_highest_saddle": "Nearest to the guest are 3 C at 1.96 to 1.97 Å and 3 Si at 2.10 Å."}, "r2SCAN_as_relaxed_by_sites_in_the_supercell_eV": {"128": 1.86, "250": 1.85, "128, for the larger cell's form and saddle": 1.87}, "structures": {"about": "The cells are the host's r²SCAN ones. The atoms are those within 4.5 Å of the guest, in Å from it, as r²SCAN relaxed them. The saddle needn't lie beside the lowest form.", "space_group": "F-43m (216)", "conventional_cell_ang": [[4.356, 0.0, 0.0], [0.0, 4.356, 0.0], [0.0, 0.0, 4.356]], "supercell_ang": [[0.0, 10.891, 10.891], [10.891, 0.0, 10.891], [10.891, 10.891, 0.0]], "lowest_form": ["Zn 0.00 0.00 0.00", "C 1.12 -1.13 1.13", "C 1.12 1.13 -1.13", "C -1.13 1.12 1.12", "C -1.13 -1.12 -1.12", "Si 2.35 0.00 0.00", "Si 0.00 -2.35 0.00", "Si 0.00 2.35 0.00", "Si 0.00 0.00 -2.35", "Si 0.00 0.00 2.35", "Si -2.35 0.00 0.00", "C 3.30 1.11 1.11", "C 3.30 -1.11 -1.11", "C 1.10 -3.30 -1.11", "C 1.10 -1.11 -3.30", "C 1.10 1.11 3.30", "C 1.10 3.30 1.11", "C -1.11 1.11 -3.30", "C -1.11 -3.30 1.11", "C -1.11 3.30 -1.11", "C -1.11 -1.11 3.30", "C -3.30 1.11 -1.11", "C -3.30 -1.11 1.11", "Si 2.19 -2.19 -2.19", "Si 2.19 2.19 2.19", "Si -2.19 2.19 -2.19", "Si -2.19 -2.19 2.19", "Si 2.21 -2.21 2.21", "Si 2.21 2.21 -2.21", "Si -2.21 2.21 2.21", "Si -2.21 -2.21 -2.21"], "highest_saddle": ["Zn 0.00 0.00 0.00", "C -0.37 0.37 1.89", "C -0.37 -1.89 -0.37", "C 1.89 0.38 -0.38", "Si 0.85 1.72 0.84", "Si -1.72 -0.85 0.85", "Si 0.85 -0.84 -1.72", "Si -1.46 1.46 -1.46", "C -2.56 0.34 -0.34", "C -0.34 2.56 -0.34", "C -0.34 0.34 -2.56", "Si 0.75 -0.75 2.95", "Si 0.75 -2.95 0.75", "Si 2.95 -0.75 0.75", "C 1.82 -1.81 1.81", "Si -1.47 1.47 2.94", "Si -1.47 -2.94 -1.47", "Si 2.95 1.47 -1.47", "C 1.92 2.63 1.92", "C 1.92 -1.92 -2.63", "C -2.63 -1.92 1.92", "Si -3.64 1.46 0.76", "Si -3.64 -0.76 -1.46", "Si -1.46 3.65 0.76", "Si -1.46 -0.76 -3.65", "Si 0.76 3.65 -1.46", "Si 0.76 1.46 -3.65", "C -2.54 2.54 1.83", "C -2.54 -1.83 -2.54", "C 1.83 2.54 -2.54", "C -2.53 2.53 -2.53", "Si -1.43 -2.96 2.96", "Si 2.96 1.44 2.95", "Si 2.96 -2.95 -1.44", "C 1.83 0.36 4.01", "C -0.36 -1.83 4.01", "C -0.36 -4.01 1.83", "C 1.83 -4.01 -0.36", "C 4.01 0.36 1.83", "C 4.01 -1.83 -0.36"]}, "warnings_in_any_run_including_those_set_aside": {"cutoff_below_recommended": "The cutoff of 420 eV is below the recommended 500 eV.", "neb_end_point": "The last end point is roughly 0.005 eV above its minimum, with a residual force of 0.0664 eV/Å, so the barrier from this end point is underestimated.", "lost_moment": "An atom or the cell lost its initial magnetic moment."}, "run_times": ["a first look at one charge, with several r²SCAN relaxations side by side, in our DFT code (129 atoms): 79 s on 16 vCPUs (AMD EPYC).", "a stretch of the search, which is many r²SCAN relaxations and elastic bands, in our DFT code, 2 runs (129 to 251 atoms): 1,003 to 3,319 s each on 16 vCPUs (AMD EPYC).", "r²SCAN single point, in our DFT code, 2 runs (129 atoms): 19 to 20 s each on 16 vCPUs (AMD EPYC).", "r²SCAN single point, at the higher cutoff and on the finer mesh, in our DFT code, 2 runs (251 atoms): 107 to 118 s each on 16 vCPUs (AMD EPYC).", "relaxations in r²SCAN and then in HSE06, in our DFT code (129 atoms): 70 s on 16 vCPUs (AMD EPYC).", "elastic bands in r²SCAN and then in HSE06, with their ends' relaxations, in our DFT code (129 atoms): 284 s on 16 vCPUs (AMD EPYC).", "HSE06 single point, in our DFT code (129 atoms): 56 s on 16 vCPUs (AMD EPYC).", "r²SCAN single points that test a closed shell against spin-polarised states, in our DFT code (251 atoms): 299 s on 16 vCPUs (AMD EPYC).", "r²SCAN and HSE06 single points that test a closed shell against spin-polarised states, in our DFT code, 2 runs (129 atoms): 315 to 357 s each on 16 vCPUs (AMD EPYC)."]}